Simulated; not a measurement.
{"formula": "LiEu2IrO6", "space_group": "P2_1/c", "property": "surface energy and work function", "of": {"face": "(0 1 1)", "terminations": ["O, with Eu at 0.13 Å beneath it as cut", "2 Li, with O at 0.74 Å beneath it as cut"]}, "method": {"name": "r²SCAN on a slab", "program": "dft", "known_error": "In our r²SCAN tests on four faces of Fe and Ni, work functions were 0.25 to 1.0 eV too low, and Fe's mean surface energy matched measurement; other magnets' are untested."}, "notes": ["The slab was started in the crystal's magnetic order, and no other was tried at the face.", "Its f electrons can settle in other orbitals than the crystal's, which isn't checked directly. In our tests that moved a metal's surface energy by about 0.1 J/m², and made an oxide's far too high.", "The surface stress is rough: in our test on one face of a metal, it went from 0.8 to 1.9 N/m with the mesh and the thickness.", "The moments are sizes, for each element's outermost atoms, however deep those lie. Each is within a sphere whose radius is about 0.4 of its atom's shortest bond, so a change in that bond at the face changes the value by that alone.", "The cut breaks 15.5 Eu–O (2.37 to 2.67 Å) and 11.6 Li–O (2.03 to 2.13 Å) bonds per nm², for the two new faces together.", "The slab's two sides differ, so its energy and stress are their means, and any pair of numbers is in the order of the terminations.", "The slab is bare and stoichiometric. A learned potential (PET-OMat) chose its cut and starting positions, from which r²SCAN relaxed it, with its middle held. A reconstruction may have been missed, and no other thickness was tried.", "The values leave out spin–orbit coupling.", "The remaining notes are on the crystal's structure and ground state.", "r²SCAN can make the volume of a compound of divalent Eu 5% too small. It also binds trivalent Eu too weakly, by about 0.6 eV for each Eu atom beyond its usual error, in our test against measurement.", "The magnetic orders were compared without spin–orbit coupling, which is strong on Ir, and can change which is lowest.", "r²SCAN can give a metal moments that are too large, or that the real one lacks, and can choose the wrong order."], "caution": "The crystal's structure or ground state is in some doubt; see the notes after the results.", "values": {"mean_surface_energy_J_per_m2": 1.01, "work_function_eV": [4.55, 3.27], "mean_tensile_surface_stress_averaged_over_directions_N_per_m": -0.1, "outer_atoms_move_out_from_slab_middle_A": [{"O": -0.08}, {"Li": {"least": -0.5, "greatest": -0.37}}], "moment_within_spheres_of_topmost_atoms_μB": [{"Eu": 6.18, "Ir": 1.02}, {"Eu": 6.16, "Ir": 0.9}], "their_moment_within_spheres_in_the_crystal_μB": [{"Eu": 6.14, "Ir": 0.98}, {"Eu": 6.14, "Ir": 0.98}]}, "structure": {"cell": {"a": 5.421, "b": 5.679, "c": 9.337, "beta": 125}, "sites": [["Li", "2a", 0, 0, 0], ["Eu", "4e", 0.2361, 0.0618, 0.748], ["Ir", "2d", 0.5, 0, 0.5], ["O", "4e", 0.1583, 0.1848, 0.4557], ["O", "4e", 0.2704, 0.7095, 0.4518], ["O", "4e", 0.3463, 0.0263, 0.2557]], "relaxed_in": "r²SCAN", "starting_structure": "a measured one from the Crystallography Open Database", "slab": {"atoms": 60, "thickness_A": 13.7, "surface_cell": {"a": 5.42, "b": 9.53, "gamma": 90.4}}}, "ground_state": {"method": "r²SCAN", "program": "dft", "energy_above_hull_meV_per_atom": 0, "magnetic_order": "ferrimagnetic"}, "notes_on_the_results": {"notes": ["Another cut of this face gives 0.98 J/m², as the mean of its two sides.", "The remaining notes are on the crystal's structure and ground state.", "Its Eu has a moment of about 6 μB, which marks it as trivalent, or nearly so. The real trivalent ion has no moment in its ground state, since its orbital moment, which is left out here, cancels its spin. r²SCAN also puts its one empty majority-spin 4f level at or just above the Fermi level, which closes any real gap or makes it far too narrow.", "r²SCAN puts europium's filled 4f states too high, which often closes a gap, and then makes its magnetic order unreliable. In that functional the crystal's electrons nearly fill whole bands, so the real one may well be a semiconductor."]}, "run_times": {"this_property": ["The learned potential PET-OMat, first guess at the structure, which DFT may not use (20 atoms): 9 s on 4 vCPUs (Intel Xeon).", "The learned potential PET-OMat, screening and relaxations of candidate slabs, 3 runs (at most 96 atoms): from 2.2 min (1 face) to 7.0 min (14 faces) on 16 vCPUs, summing to 15 min.", "r²SCAN relaxation in a fixed cell, 5 runs (spin-polarised, cell with vacuum): from 2.7 min (40 atoms, 49 k-points, 6 steps) to 7.4 min (60 atoms, 28 k-points, 6 steps) on 16 vCPUs (AMD EPYC), summing to 22 min.", "r²SCAN single point, 8 runs (spin-polarised): from 71 s (20 atoms, 900 k-points) to 6.8 min (60 atoms, 60 k-points, cell with vacuum) on 16 vCPUs (AMD EPYC), summing to 27 min.", "Together these used 17 vCPU-hours.", "These runs were for 5 cuts of its faces together."]}}